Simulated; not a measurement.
{"title": "On bare rutile SnO₂(110), WF₆ converts the oxide: one Sn atom leaves with F ligands, and the rest of the reagent stays", "sort": "conversion", "process": "A model of a step in thermal atomic layer etching. Materials and reagents are varied systematically, so this pair needn't be a known or workable etch.", "surface": "bare rutile SnO₂(110). The reacting atom is one of the top Sn atoms, chosen for its low coordination. It starts with 5 O as neighbours.", "notation": "Each energy is that of its equation's right side less the left, so it's negative where energy is released. What isn't in square brackets is a gas.", "series": [{"series": "On oxides, WF₆ converts the oxide: a metal atom leaves with F ligands, and the rest of the reagent stays", "what_changes": "the surface", "here": "bare rutile SnO₂(110)"}, {"series": "On bare rutile SnO₂(110), a reagent converts the oxide: one Sn atom leaves with F ligands, and the rest of the reagent stays", "what_changes": "the reagent", "here": "WF₆"}], "method": {"slab": "The slab was cut from the bulk crystal, with 4 trilayers, of which the lowest 2 are held. Its back is bare and relaxed. For this record DFT relaxed all but the 72 held atoms of the slab's 144 (Sn₄₈O₉₆), in a periodic cell of 11.71 by 11.71 Å at 70° (1.29 nm²) that is 32.5 Å high.", "dft": "Plane-wave PAW DFT in our DFT code, with a cutoff of 570 eV (around which the plane waves fade out), the Γ point alone, Gaussian smearing of 0.02 eV and a dipole correction. Each gas is one molecule in a box, at the same cutoff. Structures were converged on r²SCAN+rVV10's own forces, to 0.03 eV/Å unless a doubt says otherwise, by our optimiser, in which a learned potential only chooses the next point. Each energy is then a single point with a search for lower electronic states, magnetic ones included. The values in HSE06-D3(BJ), rev-vdW-DF2, RPBE and ωB97M-V are such single points on r²SCAN+rVV10's structures, and not those methods' own minima or saddles. RPBE has no dispersion term, so can put a state that dispersion binds, as it does a large adsorbed molecule, far too high.", "search": "Each changed surface was searched with the potential PET-MAD-S 1.6, learned from r²SCAN without spin, with D3(BJ) added, in 432 relaxations from random starts, short hot dynamics, ligands placed anew and hops of anions. Only forms in which every ligand is whole and bonded to some metal atom or the new centre, and no other metal atom has moved by over 1.6 Å, were counted. Those counts include a deeper search, from new starts and with more moves of anions, for the surface with 1 W in place of its Sn atom, and 2 F adsorbed. Molecules' shapes and spins were searched with the learned potential OrbMol-v2. DFT relaxed the lowest one or few of each, and its own lowest is given. A lower form may exist."}, "known_errors": ["This sort of step hasn't been checked against measurements on surfaces.", "A search with twice the effort and another seed led DFT to a form of one of the changed surfaces over 0.1 eV lower in 11 of 46 repeated cases (by up to 1.33 eV). Those repeats were made without any deeper search. On halides, slabs with 1.5 to 2.1 times the atoms changed 12 cases' energies by 0.076 eV on average (2.1% of their mean size), and by at most 0.22. VASP, on the same structures and where it found the same total moments, changed 26 cases' energies by 0.035 eV on average (1.3% of their mean size), and by at most 0.18. A finer k-mesh changed 24 cases' energies by 0.007 eV on average (0.2% of their mean size), and by at most 0.08.", "With two or more ligands on the atom, one search alone can miss a far lower form. ", "Molecules and crystals passed our check of the changes between like cases, against measured or tabulated enthalpies, which include the vibrations that these energies lack. r²SCAN+rVV10's mean errors, with their shares of the enthalpies' mean size, were 0.17 eV (5%) for 19 sublimations of halides, 0.10 eV (9%) for 13 gaseous dimers and adducts, 0.31 eV (33%) for 9 gas reactions that each exchange two to four F for Cl (half of it from InF₃ alone) and 0.33 eV (35%) for 4 reactions that form gaseous acetylacetonates. In the first two groups its values mostly lie above the enthalpies. On r²SCAN+rVV10's structures the four shares were 4, 8, 50 and 52% in HSE06-D3(BJ); 11, 10, 39 and 46% in rev-vdW-DF2; 43, 42, 41 and 53% in RPBE; 4, 5, 35 and 24% in ωB97M-V.", "Energies are electronic ones, extrapolated to no smearing, with no zero-point, thermal or entropy terms and no spin–orbit coupling. They hold for this slab and coverage, and the slab's size wasn't varied for this case.", "These are differences between minima. No barrier was calculated, nor any decomposition of the ligands, and each gas is the one written molecule, though some would condense or form larger ones.", "A conversion counts from the free reagent and the bare surface, so it includes the binding of all that stays. The merely adsorbed reagent may lie far lower, so a negative value doesn't show that the oxide is etched."], "doubts": ["Binding on this face changes with the number of layers. On the bare slab, split water is bound about 0.1 eV (6%) more weakly than with five or six."], "values": [{"quantity": "energy of the conversion", "definition": "[the starting surface] + WF₆ → [the surface with 1 W in place of its Sn atom, and 2 F adsorbed] + SnF₄", "eV": {"r²SCAN+rVV10": 1.17, "HSE06-D3(BJ)": 1.0, "rev-vdW-DF2": 1.22, "RPBE": 1.42, "ωB97M-V": 0.9}, "agreement": "The 4 methods with dispersion agree on the sign, and span 0.32 eV, or 27% of r²SCAN+rVV10's value. RPBE, without dispersion, has the same sign as r²SCAN+rVV10."}], "notes": ["In the converted surface, 1 of the surface's own O has changed site. That state's energy includes this, on which the methods can differ much."], "states": {"about": "All of these are r²SCAN+rVV10's, unless a key names another method. An atom's number is its place in the cell, and a bonded neighbour is any atom within about 1.3 times the sum of the covalent radii. A slab's gap and edges are those of the whole thin slab at its k-points, surface states and underside included, so they aren't the material's own. Where a molecule has no bound empty level, its LUMO is a state of its box. The dipole is the whole cell's, and is positive where its positive end is on top. Numbers differ from state to state. Positions are those of the reacting atom, its ligands and their bonded neighbours, or of the atoms around a vacancy, with the vacuum along +z.", "each": [{"state": "the starting surface", "formula": "Sn₄₈O₉₆", "bonded_neighbours_Å": {"Sn116": "O104 1.98, O127 2.05, O128 2.05, O134 2.05, O133 2.05"}, "bonds_that_tie_it_to_the_surface_Å": {"Sn116": [1.98, 2.05, 2.05, 2.05, 2.05]}, "bader_charges_e": {"Sn116": 2.53}, "gap_eV": {"r²SCAN+rVV10": 1.44, "HSE06-D3(BJ)": 2.43}, "band_edges_from_the_vacuum_eV": {"r²SCAN+rVV10": {"highest_filled": -7.84, "lowest_empty": -6.4}, "HSE06-D3(BJ)": {"highest_filled": -8.65, "lowest_empty": -6.22}}, "dipole_e_Å": -0.02, "positions_Å": "O104 12.41 4.58 15.33; Sn116 12.40 4.58 17.31; O127 10.38 4.69 17.60; O128 13.00 6.52 17.60; O133 11.81 2.64 17.60; O134 14.43 4.48 17.60"}, {"state": "WF₆", "formula": "WF₆", "bonded_neighbours_Å": {"W1": "F2 1.84, F3 1.84, F7 1.84, F5 1.84, F4 1.84, F6 1.84"}, "bader_charges_e": {"W1": 3.51, "F7": -0.58}}, {"state": "the surface with 1 W in place of its Sn atom, and 2 F adsorbed", "formula": "Sn₄₇WO₉₆F₂", "other_starts_relaxed_by_dft_lie_higher_by_eV": [0.01, 0.16], "bonded_neighbours_Å": {"W144": "O133 1.68, O126 1.93, O127 1.93, O142 2.14, O132 2.16, O104 2.18, F145 2.41"}, "bonds_that_tie_it_to_the_surface_Å": {"W144": [1.93, 1.93, 2.14, 2.16, 2.18]}, "ligands'_bonds_to_metal_atoms_Å": ["F: F145–Sn116 2.17, F145–Sn121 2.17, F145–W144 2.41", "F: F146–Sn116 1.90"], "bader_charges_e": {"W144": 3.01, "F145": -0.78, "F146": -0.7, "sum over the ligands": -1.48}, "gap_eV": {"r²SCAN+rVV10": 1.53, "HSE06-D3(BJ)": 2.52}, "band_edges_from_the_vacuum_eV": {"r²SCAN+rVV10": {"highest_filled": -8.19, "lowest_empty": -6.66}, "HSE06-D3(BJ)": {"highest_filled": -9.01, "lowest_empty": -6.48}}, "dipole_e_Å": -0.25, "positions_Å": "O104 12.34 4.62 15.51; Sn116 15.12 6.46 17.45; Sn121 15.66 2.71 17.69; O126 10.18 4.57 17.44; O127 13.07 6.50 17.22; O132 11.79 2.77 17.45; O133 12.61 4.51 19.19; O142 10.99 6.56 18.47; W144 12.07 4.90 17.65; F145 14.40 4.42 17.28; F146 14.96 6.22 19.32"}, {"state": "SnF₄", "formula": "SnF₄", "bonded_neighbours_Å": {"Sn1": "F5 1.88, F4 1.88, F2 1.88, F3 1.88"}, "bader_charges_e": {"Sn1": 2.72, "F2": -0.68, "F3": -0.68, "F4": -0.68, "F5": -0.68}, "homo_lumo_gap_eV": {"r²SCAN+rVV10": 6.39, "HSE06-D3(BJ)": 7.95}, "positions_Å": "Sn1 8.10 8.09 7.92; F2 9.22 9.13 6.82; F3 6.78 7.26 6.86; F4 7.26 9.20 9.19; F5 9.11 6.78 8.81"}]}, "run_times": ["r²SCAN+rVV10 relaxation in our DFT code, with the learned potential PET-MAD choosing the steps, 4 runs (144 to 146 atoms): 55 to 190 s each on 16 vCPUs (AMD EPYC, Intel Xeon).", "r²SCAN+rVV10 single point in our DFT code, with a search for lower electronic states, 4 runs (144 to 146 atoms): 75 to 236 s each on 16 vCPUs (AMD EPYC, Intel Xeon).", "search for low forms with the learned potential PET-MAD and D3(BJ), 4 runs (146 to 147 atoms): 1,679 to 3,445 s each on 16 vCPUs (AMD EPYC, Intel Xeon).", "search for low forms with the learned potential PET-MAD and D3(BJ) (144 atoms): 1,638 s on 32 vCPUs (Intel Xeon).", "rev-vdW-DF2 single point in our DFT code, with a search for lower electronic states, 2 runs (144 to 146 atoms): 55 to 69 s each on 16 vCPUs (AMD EPYC).", "RPBE single point in our DFT code, with a search for lower electronic states, 2 runs (144 to 146 atoms): 53 to 133 s each on 16 vCPUs (AMD EPYC, Intel Xeon).", "HSE06-D3(BJ) single point in our DFT code, with a search for lower electronic states (144 atoms): 14 s on one H200.", "ωB97M-V single point in our DFT code, with a search for lower electronic states (144 atoms): 31 s on one H200.", "search for a molecule's low forms with the learned potential OrbMol-v2, 2 runs (5 to 7 atoms): 13 to 25 s each on 8 vCPUs (AMD EPYC).", "r²SCAN+rVV10 relaxation of a molecule in our DFT code, with the learned potential OrbMol-v2 choosing the steps, 2 runs (5 to 7 atoms): 15 to 17 s each on 16 vCPUs (AMD EPYC).", "r²SCAN+rVV10 single point of a molecule in our DFT code, with a search for lower electronic states, 2 runs (5 to 7 atoms): 35 to 41 s each on 8 vCPUs (AMD EPYC).", "rev-vdW-DF2 single point of a molecule in our DFT code, with a search for lower electronic states, 2 runs (5 to 7 atoms): 20 to 24 s each on 8 vCPUs (AMD EPYC).", "RPBE single point of a molecule in our DFT code, with a search for lower electronic states, 2 runs (5 to 7 atoms): 10 to 15 s each on 8 vCPUs (AMD EPYC).", "HSE06-D3(BJ) single point of a molecule in our DFT code, with a search for lower electronic states, 2 runs (5 to 7 atoms): 8 to 10 s each on one H200.", "ωB97M-V single point of a molecule in our DFT code, with a search for lower electronic states, 2 runs (5 to 7 atoms): 12 to 13 s each on one H200.", "HSE06-D3(BJ) single point in our DFT code, with a search for lower electronic states (146 atoms): 480 s on 16 vCPUs (Intel Xeon).", "ωB97M-V single point in our DFT code, with a search for lower electronic states (146 atoms): 1,690 s on 16 vCPUs (AMD EPYC)."]}